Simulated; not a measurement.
{"formula": "Y2Cu5Zn5", "space_group": "Pmmm", "property": "electric field gradients and quadrupole couplings", "method": {"name": "r²SCAN", "program": "dft", "known_error": "In our tests on 74 crystals, 83 quadrupole couplings of various elements lay typically 10% from the measured ones, and within 25% four times in five, though small ones can be far off."}, "notes": ["The gradients are for atoms at rest. Vzz is the tensor's principal value of largest size. A coupling is the size of eQVzz/h, for the isotope's tabulated quadrupole moment Q (Stone, IAEA, INDC(NDS)-0833, 2021). A site's number counts its element's sites in the structure's order."], "caution": "Some of these results are doubtful; see the notes after them.", "values": {"sites": {"Y1": {"Vzz_1e21_V_per_m2": 0.93, "asymmetry": 0.75}, "Y2": {"Vzz_1e21_V_per_m2": -1.08, "asymmetry": 0.87}, "Cu1": {"Vzz_1e21_V_per_m2": 2.13, "asymmetry": 0.88, "Vzz_axis": "along b", "isotope": "63Cu", "quadrupole_coupling_size_MHz": 11.3, "highest_NQR_line_MHz": 6.36}, "Cu2": {"Vzz_1e21_V_per_m2": 1.68, "asymmetry": 0.47, "Vzz_axis": "at 84° to its shortest bond (to Zn)", "isotope": "63Cu", "quadrupole_coupling_size_MHz": 8.94, "highest_NQR_line_MHz": 4.63}, "Zn1": {"Vzz_1e21_V_per_m2": 1.0, "asymmetry": 0.52, "isotope": "67Zn", "quadrupole_coupling_size_MHz": 2.96, "highest_NQR_line_MHz": 0.846}, "Zn2": {"Vzz_1e21_V_per_m2": -5.04, "asymmetry": 0.02, "isotope": "67Zn", "quadrupole_coupling_size_MHz": 14.9, "highest_NQR_line_MHz": 4.46}, "Zn3": {"Vzz_1e21_V_per_m2": -4.41, "asymmetry": 0.4, "isotope": "67Zn", "quadrupole_coupling_size_MHz": 13.0, "highest_NQR_line_MHz": 3.79}}}, "structure": {"cell": {"a": 4.055, "b": 5.134, "c": 8.947}, "sites": [["Y", "1a", 0, 0, 0], ["Y", "1g", 0, 0.5, 0.5], ["Cu", "1d", 0.5, 0, 0.5], ["Cu", "4v", 0.5, 0.2488, 0.2516], ["Zn", "1f", 0.5, 0.5, 0], ["Zn", "2q", 0, 0, 0.333], ["Zn", "2r", 0, 0.5, 0.1726]], "relaxed_in": "r²SCAN", "starting_structure": "a calculated one from the Alexandria database"}, "ground_state": {"method": "r²SCAN", "program": "dft", "energy_above_hull_meV_per_atom": 42, "magnetic_order": "none"}, "notes_on_the_results": {"notes": ["At Cu2, a coarser mesh of k-points changes the gradient by 5%.", "By Löwdin's projections, Cu1's d orbitals hold 9.78 electrons, and dxy + dx²−y² − (dxz + dyz)/2 − dz² is 0.00, with z along the axis of Vzz; Cu2's d orbitals hold 9.78 electrons, and dxy + dx²−y² − (dxz + dyz)/2 − dz² is 0.00, with z along the axis of Vzz. These counts move charge from anions to cations, so they compare only between sites with like neighbours, and to about 0.03 electron. A positive imbalance makes Vzz more positive, but uneven p orbitals, which aren't counted, often outweigh it.", "At Y1, Y2, Zn1, Zn2 and Zn3, a coarser mesh of k-points may change the gradient by up to a quarter, or by 0.04 × 10²¹ V/m² where it is small.", "Where the asymmetry is near 1, Vzz's sign and axis say little.", "The remaining notes are on the crystal's structure and ground state.", "Another structure of this formula, one built by analogy with a form of La₂Cu₅Zn₅, in space group Pmmm too but with its atoms arranged differently, lies 42 meV per atom below the crystal."]}, "run_times": {"this_property": ["r²SCAN single point with electric field gradients (12 atoms, 990 k-points): 38 s on 16 vCPUs (Intel Xeon).", "r²SCAN single point with electric field gradients (12 atoms, 448 k-points): 56 s on 4 vCPUs (Intel Xeon).", "r²SCAN single point (12 atoms, 448 k-points): 74 s on 4 vCPUs (Intel Xeon).", "Together these used 19 vCPU-minutes."]}}